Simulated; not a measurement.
{"formula": "Y3Ga3Ge", "space_group": "Imm2", "property": "relaxed structure and formation energy", "method": {"name": "r²SCAN", "program": "dft", "known_error": "On alloys and other crystals with few anions or none in our tests, it missed measured formation enthalpies by 0.05 eV per atom and volumes by 1.5% on average. Its competing phases and elements may have used any of our builds. Put on one zero, their energies agreed within 0.13 meV per atom in nine of ten, but about one magnetic run in fifty ended in another state."}, "notes": ["A learned potential took the relaxation's first steps, and DFT finished it. No distortion of lower symmetry was looked for, except any that an order of spins or orbitals brings, so the crystal may be unstable against one.", "In our tests the cohesive energies of 22 transition metals missed by 0.4 eV per atom on average, and a compound carries its elements' errors in proportion.", "The states at the Fermi level are averaged over about 0.1 eV.", "A label such as Y1 counts that element's sites, in the structure's order.", "The formation energy is relative to hcp Y (ferromagnetic in r²SCAN, unlike the real metal; the moments lower that metal by about 40 meV per Y atom), α-Ga and diamond Ge.", "Our list of phases has no other structure of this formula, so none was compared."], "structure": {"cell": {"a": 4.068, "b": 4.246, "c": 18.172}, "sites": [["Y", "2a", 0, 0, 0], ["Y", "2a", 0, 0, 0.3698], ["Y", "2b", 0, 0.5, 0.684], ["Ga", "2a", 0, 0, 0.537], ["Ga", "2a", 0, 0, 0.8301], ["Ga", "2b", 0, 0.5, 0.2528], ["Ge", "2b", 0, 0.5, 0.119]], "relaxed_in": "r²SCAN", "before_relaxation": {"source": "a calculated one from the Alexandria database", "space_group": "Imm2", "cell": {"a": 4.099, "b": 4.257, "c": 18.252}, "sites": [["Y", "2a", 0, 0, 0], ["Y", "2a", 0, 0, 0.3688], ["Y", "2b", 0, 0.5, 0.6829], ["Ga", "2a", 0, 0, 0.5342], ["Ga", "2a", 0, 0, 0.8315], ["Ga", "2b", 0, 0.5, 0.2525], ["Ge", "2b", 0, 0.5, 0.118]]}}, "values": {"formation_energy_eV_per_atom": -0.799, "energy_above_hull_meV_per_atom": 54, "cohesive_energy_eV_per_atom": 4.34, "band_gap_eV": 0.0, "states_at_fermi_level_per_eV_per_atom": 0.45, "unenhanced_sommerfeld_coefficient_mJ_per_K2_per_mol_of_atoms": 1.05, "density_g_per_cm3": 5.8, "volume_Å3_per_atom": 22.42, "magnetic_order": "antiferromagnetic", "kind_of_order_is_decided_in_this_method": false, "net_moment_μB_per_formula_unit": 0.0, "dimensions_of_bonding": 3, "is_polar": true, "nearest_neighbours_Å": {"Ga–Ge": 2.43, "Ga–Ga": 2.47, "Y–Ga": 3.0, "Y–Ge": 3.03}, "neighbours": {"Y1": "5 Ga (4 at 3.02 and 1 at 3.09 Å), 2 Ge at 3.03 Å and 4 Y at 3.77 Å", "Y2": "7 Ga (2 at 3.00, 4 at 3.03 and 1 at 3.04 Å) and 4 Y at 3.77 Å", "Y3": "4 Ge at 3.17 Å and 8 Ga (4 at 3.19, 2 at 3.40 and 2 at 3.41 Å)", "Ga1": "2 Ge at 2.52 Å (108° apart) and 7 Y (4 at 3.02, 1 at 3.04 and 2 at 3.41 Å)", "Ga2": "2 Ga at 2.47 Å (111° apart) and 7 Y (4 at 3.03, 1 at 3.09 and 2 at 3.40 Å)", "Ga3": "1 Ge at 2.43 Å, 2 Ga at 2.47 Å and 6 Y (2 at 3.00 and 4 at 3.19 Å)", "Ge": "3 Ga (1 at 2.43 and 2 at 2.52 Å) and 6 Y (2 at 3.03 and 4 at 3.17 Å)"}, "lowest_mixture_of_other_formulas": [{"formula": "YGa2", "space_group": "P6/mmm", "share_of_atoms": 0.571, "formation_energy_eV_per_atom": -0.773, "structure_is_from": "the Materials Project"}, {"formula": "Y4Ge3", "space_group": "I-43d", "share_of_atoms": 0.333, "formation_energy_eV_per_atom": -1.013, "structure_is_by_analogy": true}, {"formula": "YGa", "space_group": "Cmcm", "share_of_atoms": 0.095, "formation_energy_eV_per_atom": -0.764, "structure_is_from": "the Materials Project"}], "energy_above_that_mixture_meV_per_atom": 54}, "notes_on_the_results": {"notes": ["The hull is built from a list of measured and predicted phases of these elements, in the same method. Most of those were relaxed by a learned potential and then loosely by DFT, which in a few left the potential's cell as it was. Unlike the crystal, the competing phases and elements weren't searched for opposed orders of spins that no one atom holds, which could lower some of them.", "The magnetic order is undecided, since the lowest states are too close to rank with confidence. Each spin is spread over several atoms or lies between them. The spin density's absolute value adds up to 0.71 μB per formula unit, and the moments within atomic spheres, without their signs, to 0.23. The state that counts as parallel spins has a net moment of 0.62 μB per formula unit. DFT often gives a metal weak moments that the real one lacks, so this one's may not be real."]}, "run_times": {"relaxation_and_ground_state": ["The learned potential PET-MAD, first guess at the structure, which DFT may not use (7 atoms): 11 s on 4 vCPUs (Intel Xeon).", "r²SCAN single point, 7 runs: from 19 s (7 atoms, 200 k-points, light settings) to 83 s (14 atoms, 100 k-points, spin-polarised, light settings) on 4 vCPUs (Intel Xeon), summing to 5.0 min.", "r²SCAN single point, 4 runs (spin-polarised): from 16 s (7 atoms, 576 k-points) to 26 s (14 atoms, 100 k-points, light settings) on 16 vCPUs (AMD EPYC), summing to 81 s.", "r²SCAN relaxation, 2 runs (7 atoms, 243 k-points): 17 s (spin-polarised, 4 steps) and 24 s (5 steps) on 16 vCPUs (Intel Xeon).", "r²SCAN single point, 14 runs (spin-polarised): from 28 s (7 atoms, 100 k-points, light settings) to 11 min (14 atoms, 288 k-points) on 4 vCPUs (Intel Xeon), summing to 32 min.", "r²SCAN single point, 2 runs (14 atoms, 810 k-points, spin-polarised): 3.2 to 4.5 min each on 16 vCPUs (Intel Xeon).", "r²SCAN single point with band energies (14 atoms, 288 k-points, bands at 156 k-points, spin-polarised): 5.5 min on 4 vCPUs (Intel Xeon).", "Together these used 5.4 vCPU-hours."]}}